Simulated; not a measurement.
{"formula": "Rb2Cd2TeO6", "space_group": "C2/m", "property": "spin–orbit splittings at the band edges", "method": {"name": "r²SCAN with spin–orbit coupling", "program": "dft", "known_error": "In our tests on 11 semiconductors with no atom heavier than tellurium, r²SCAN's split-off energies were typically 5% under the measured ones (in Carrier and Wei, arXiv:cond-mat/0403409), while its gaps are usually too narrow, and its spin splittings have had only one test against measurement (Sakano et al., arXiv:1205.3005)."}, "notes": ["The bands, and so the gap, were made self-consistent with spin–orbit coupling, with no atom moved.", "The crystal has an inversion, which with time reversal keeps every level twofold, so no band's spins are split.", "Coordinates of k are in the reciprocal axes of the conventional cell.", "The remaining notes are on the crystal's structure and ground state.", "The gap of an oxide of Zn, Cd, In or tetravalent Sn in r²SCAN is often half the real one."], "structure": {"cell": {"a": 5.799, "b": 9.786, "c": 6.847, "beta": 108.79}, "sites": [["Rb", "4g", 0, 0.1765, 0], ["Cd", "4h", 0, 0.3356, 0.5], ["Te", "2c", 0, 0, 0.5], ["O", "4i", 0.2179, 0, 0.3331], ["O", "8j", 0.2026, 0.1435, 0.6705]], "relaxed_in": "r²SCAN", "starting_structure": "a calculated one from the Alexandria database"}, "values": {"r²SCAN_gap_without_the_coupling_eV": 2.29, "r²SCAN_gap_with_the_coupling_eV": 2.3, "valence_top_at": "near k = (0.25, 1, −0.25)", "conduction_bottom_at": "Γ", "valence_spin_splitting_meV": 0, "valence_spin_splitting_coefficient_α_eV_Å": 0, "conduction_spin_splitting_meV": 0, "conduction_spin_splitting_coefficient_α_eV_Å": 0}, "ground_state": {"method": "r²SCAN", "program": "dft", "energy_above_hull_meV_per_atom": 0, "magnetic_order": "none"}, "notes_on_the_results": {"notes": ["Without the coupling, neither edge is a threefold level that lies clear of the other bands, so no split-off energy is given."]}, "run_times": {"this_property": ["r²SCAN+SOC single point with band energies (11 atoms, 48 k-points, with a search for the band edges over many further k-points): 10 s on 16 vCPUs (AMD EPYC)."]}}